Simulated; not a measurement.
{"formula": "In7GaP8", "space_group": "F-43m", "property": "phonon spectrum", "method": {"name": "harmonic phonons by finite displacements in r²SCAN+rVV10", "program": "The DFT code for the forces and phonopy 4.13 for the interpolation, with our own scripts for the force constants and sums", "known_error": "In our tests of r²SCAN on insulators without moments, the highest optical frequency at Γ, without any longitudinal shift, was typically 1.3% from the measured one (91 crystals) and the entropy at 298 K 1.2% (62), with nine in ten within about 6 and 4%, but one soft polar mode was 30% too low."}, "notes": ["The force constants are from frozen waves at 3 distinct wavevectors, on a superlattice that is at least 16 Å across.", "The LO–TO splitting is from Born charges and ε∞ found by perturbation theory with r²SCAN.", "The optical frequencies at Γ are without the shift of the longitudinal modes.", "The sums over the modes are given whether or not the crystal survives to each temperature, and leave out anharmonicity and thermal expansion.", "An instability between the calculated wavevectors could be missed, as could a weak one to a uniform strain.", "The Debye temperature is that of a Debye spectrum with the same mean frequency, and can lie far from the usual one, which rests on the sound waves.", "The dispersion's lines are in the reciprocal axes of the conventional cell, and run from Γ up to the wave that doubles the primitive cell. A point with * is interpolated, which is least sure for the lowest branches, and can make a real mode imaginary. At ζ = 0 the longitudinal modes have their shift for that direction."], "caution": "The crystal's structure or ground state is in some doubt; see the notes after the results.", "values": {"has_imaginary_modes": false, "highest_frequency_cm-1": 357, "optical_frequencies_at_gamma_cm-1": [54, 54, 54, 54, 54, 55, 55, 55, 68, 68, 68, 78, 78, 78, 166, 175, 175, 175, 191, 191, 191, 305, 305, 305, 309, 309, 309, 309, 309, 310, 310, 310, 323, 323, 323, 323, 328, 328, 328, 335, 335, 342, 342, 342, 343], "highest_longitudinal_frequency_at_gamma_cm-1": 350, "frequencies_at_zone_boundary_cm-1": {"L": [45, 45, 47, 47, 65, 65, 65, 67, 75, 75, 88, 89, 89, 92, 92, 101, 119, 129, 156, 160, 160, 162, 170, 170, 302, 302, 307, 307, 307, 311, 311, 311, 314, 314, 319, 322, 322, 323, 323, 326, 337, 340, 347, 347, 348, 349, 349, 353], "X": [60, 60, 62, 62, 64, 64, 70, 70, 82, 83, 90, 91, 91, 98, 103, 103, 122, 131, 142, 150, 150, 152, 166, 166, 298, 302, 305, 305, 308, 308, 312, 314, 317, 317, 317, 317, 322, 322, 329, 329, 341, 341, 345, 350, 350, 350, 353, 356]}, "dispersion_cm-1": {"(ζ, 0, 0)": {"ζ = 0": [0, 0, 0, 54, 54, 54, 54, 54, 55, 55, 55, 68, 68, 68, 77, 77, 77, 166, 175, 175, 175, 191, 191, 191, 305, 305, 309, 309, 309, 309, 309, 310, 310, 310, 321, 323, 323, 323, 328, 328, 328, 335, 335, 340, 342, 342, 343, 350], "ζ = 1/2*": [38, 38, 59, 59, 60, 60, 67, 70, 70, 71, 72, 74, 74, 75, 87, 88, 88, 155, 163, 164, 164, 173, 180, 180, 302, 305, 305, 305, 307, 307, 311, 313, 314, 314, 318, 320, 324, 324, 328, 328, 333, 340, 342, 346, 346, 346, 349, 350], "ζ = 1": [60, 60, 62, 62, 64, 64, 70, 70, 82, 83, 90, 91, 91, 98, 103, 103, 122, 131, 142, 150, 150, 152, 166, 166, 298, 302, 305, 305, 308, 308, 312, 314, 317, 317, 317, 317, 322, 322, 329, 329, 341, 341, 345, 350, 350, 350, 353, 356]}, "(ζ, ζ, 0)": {"ζ = 0": [0, 0, 0, 54, 54, 54, 54, 54, 55, 55, 55, 68, 68, 68, 77, 77, 77, 166, 175, 175, 175, 191, 191, 191, 305, 305, 309, 309, 309, 309, 309, 310, 310, 310, 321, 323, 323, 323, 328, 328, 328, 335, 335, 340, 342, 342, 343, 350], "ζ = 1/2*": [38, 58, 58, 59, 69, 69, 70, 72, 72, 76, 79, 81, 88, 88, 91, 92, 102, 144, 149, 160, 161, 164, 171, 174, 302, 303, 306, 307, 307, 309, 312, 314, 314, 314, 318, 321, 322, 324, 325, 326, 336, 340, 344, 345, 347, 349, 350, 355], "ζ = 1": [60, 60, 62, 62, 64, 64, 70, 70, 82, 83, 90, 91, 91, 98, 103, 103, 122, 131, 142, 150, 150, 152, 166, 166, 298, 302, 305, 305, 308, 308, 312, 314, 317, 317, 317, 317, 322, 322, 329, 329, 341, 341, 345, 350, 350, 350, 353, 356]}, "(ζ, ζ, ζ)": {"ζ = 0": [0, 0, 0, 54, 54, 54, 54, 54, 55, 55, 55, 68, 68, 68, 77, 77, 77, 166, 175, 175, 175, 191, 191, 191, 305, 305, 309, 309, 309, 309, 309, 310, 310, 310, 321, 323, 323, 323, 328, 328, 328, 335, 335, 340, 342, 342, 343, 350], "ζ = 1/4*": [27, 27, 54, 54, 59, 60, 60, 66, 68, 72, 72, 73, 74, 74, 82, 82, 90, 157, 164, 168, 168, 179, 182, 182, 304, 304, 306, 306, 307, 310, 310, 310, 313, 313, 319, 322, 322, 324, 324, 327, 331, 340, 342, 342, 345, 345, 348, 350], "ζ = 1/2": [45, 45, 47, 47, 65, 65, 65, 67, 75, 75, 88, 89, 89, 92, 92, 101, 119, 129, 156, 160, 160, 162, 170, 170, 302, 302, 307, 307, 307, 311, 311, 311, 314, 314, 319, 322, 322, 323, 323, 326, 337, 340, 347, 347, 348, 349, 349, 353]}}, "density_of_states": {"bin_width_cm-1": 20, "percent_of_modes": [0, 1, 6, 16, 10, 2, 2, 5, 7, 1, 0, 0, 0, 0, 0, 23, 12, 14]}, "mean_frequency_cm-1": 212, "mean_frequency_by_element_cm-1": {"In": 123, "Ga": 162, "P": 296}, "debye_temperature_of_the_mean_frequency_K": 407, "widest_gap_cm-1": 107, "branch_groups": [{"branches": 24, "range_cm-1": [0, 191], "kinetic_energy_percent": {"In": 78, "P": 12, "Ga": 10}}, {"branches": 24, "range_cm-1": [298, 357], "kinetic_energy_percent": {"P": 88}}], "zero_point_energy_meV_per_atom": 39.4, "vibrational_free_energy_meV_per_atom": {"50 K": 39, "100 K": 35, "200 K": 17, "298 K": -10, "600 K": -136, "1000 K": -360}, "vibrational_entropy_J_per_K_mol_atoms": {"50 K": 4.2, "100 K": 11.0, "200 K": 22.5, "298 K": 31.0, "600 K": 47.4, "1000 K": 60.0}, "isochoric_heat_capacity_J_per_K_mol_atoms": {"50 K": 7.0, "100 K": 13.0, "200 K": 19.9, "298 K": 22.4, "600 K": 24.3, "1000 K": 24.7}, "isochoric_specific_heat_at_298_K_J_per_g_K": 0.32, "mean_on_site_force_constant_N_per_m": {"In": 149, "Ga": 134, "P": 172}, "rms_displacement_along_one_axis_at_298_K_Å": {"In": 0.101, "Ga": 0.096, "P": 0.094}, "rms_displacement_along_one_axis_at_0_K_Å": {"In": 0.041, "Ga": 0.044, "P": 0.049}}, "structure": {"cell": {"a": 11.661}, "sites": [["In", "4a", 0, 0, 0], ["In", "24g", 0.0004, 0.25, 0.25], ["Ga", "4b", 0.5, 0.5, 0.5], ["P", "16e", 0.3804, 0.3804, 0.3804], ["P", "16e", 0.875, 0.875, 0.875]], "relaxed_in": "r²SCAN+rVV10", "starting_structure": "an ordered model of a disordered alloy, made by putting other elements into a structure from the Materials Project or the Crystallography Open Database and relaxing it with the learned potential PET-OMat"}, "ground_state": {"method": "r²SCAN+rVV10", "program": "dft", "energy_above_hull_meV_per_atom": 14, "magnetic_order": "none"}, "notes_on_the_results": {"notes": ["The zone's boundary is listed only where a wave doubles the cell. The softest mode there has 80% of its kinetic energy on In and 19% on P, and moves the atoms mostly across the wavevector. In moves furthest.", "The remaining notes are on the crystal's structure and ground state.", "At its size, the gap in r²SCAN+rVV10 is typically 20 to 40% too narrow, by our tests, and can be under half the real one."]}, "run_times": {"this_property": ["r²SCAN+rVV10 single point (16 atoms, 4×4×4 k-mesh): 10 s on 4 vCPUs (AMD EPYC).", "r²SCAN+rVV10 single point, 26 runs: from 9 s (16 atoms, 4×4×4 k-mesh) to 28 s (32 atoms, 32 k-points) on 16 vCPUs (AMD EPYC), summing to 9.4 min.", "r²SCAN DFPT permittivity and Born charges with their ground state (16 atoms, 4×4×4 k-mesh, 6×6×6 k-mesh for the density and further k-points of its own for the field's response): 37 s on 16 vCPUs (AMD EPYC).", "phonopy, phonon spectrum and thermal properties from given force constants (16 atoms): 3 s on 4 vCPUs (AMD EPYC).", "phonopy, phonon density of states from given force constants (16 atoms): 2 s on 4 vCPUs (AMD EPYC).", "phonopy, phonon dispersion from given force constants (16 atoms): 1 s on 4 vCPUs (AMD EPYC).", "Together these used 2.7 vCPU-hours."]}}